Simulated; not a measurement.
{"formula": "SiC", "space_group": "P3m1", "property": "a calculation that gave no result", "of": {"calculation": "a search for hops in a learned potential", "settings": {"ion": "C", "by": "interstitial"}}, "method": {"name": "a search for hops in a learned potential, for the crystal as relaxed in r²SCAN", "program": "UPET 0.3.1, and the DFT code"}, "notes": ["The remaining notes are on the crystal's structure and ground state.", "The gap in r²SCAN is typically 20 to 30% too narrow, by our tests."], "structure": {"cell": {"a": 3.078, "c": 12.593}, "sites": [["Si", "1a", 0, 0, 0], ["Si", "1a", 0, 0, 0.4005], ["Si", "1b", "1/3", "2/3", 0.2001], ["Si", "1b", "1/3", "2/3", 0.6005], ["Si", "1c", "2/3", "1/3", 0.8003], ["C", "1a", 0, 0, 0.15], ["C", "1a", 0, 0, 0.5509], ["C", "1b", "1/3", "2/3", 0.3505], ["C", "1b", "1/3", "2/3", 0.7505], ["C", "1c", "2/3", "1/3", 0.9503]], "relaxed_in": "r²SCAN", "starting_structure": "a calculated one from the Materials Project"}, "ground_state": {"method": "r²SCAN", "program": "dft", "energy_above_hull_meV_per_atom": 0, "magnetic_order": "none"}, "notes_on_the_results": {"notes": ["No barrier is given for interstitial C, since the search in the learned potential failed to reach the saddle of a hop that may decide the barrier, and a second search, in PET-OMat, gave no sound path either. So DFT had no sound path to calculate. The search ran in the learned potential PET-MAD, in a supercell of 90 atoms that repeats every 9.2 Å, with the crystal's lattice held. The interstitial and its saddles were then relaxed again in a cell of 270 atoms (15.6 Å), whose energies are given. The potential has no notion of charge. The interstitial can rest in several forms. Form A is at (0.14, 0.57, 0.72), with 2 Si at 1.83 Å and 1 C at 1.28 Å. Form B, which is 0.02 eV higher, is at (0.20, 0.10, 0.58), with 2 Si at 1.82 Å and 1 C at 1.28 Å. Form C, which is 0.06 eV higher, is at (0.47, 0.24, 0.92), with 2 Si at 1.82 Å and 1 C at 1.28 Å. Form D, which is 0.08 eV higher, is at (0.57, 0.14, 0.98), with 2 Si at 1.82 Å and 1 C at 1.28 Å. Energies are counted from the interstitial's lowest form. The interstitial's lowest hops are one from form B to form B, of 0.67 Å, with its saddle at 0.78 eV; one from form A to form A, of 0.65 Å, at 0.94 eV; one from form C to form C, of 0.66 Å, at 1.03 eV; one from form D to form D, of 0.64 Å, at 1.05 eV; one from form C to form D, of 0.66 Å, at 1.07 eV. Of 40 candidate hops, 10 were followed to a saddle. As the potential relaxes them, without DFT, the hops that it followed to a saddle cross the crystal in the ab plane at 1.84 eV, which is at best an upper limit. That figure doesn't count as a value. Halfway along, and roughly relaxed by the potential in the smaller cell, one hop whose saddle wasn't reached lies at 0.53 eV. The search broke down there, so that is no result. Its band had its highest image at 2.86 eV when given up, which is no result either. The search was then repeated with PET-OMat as the potential. As the potential relaxes them, without DFT, the hops that it followed to a saddle cross the crystal in the ab plane at 1.19 eV, which is at best an upper limit. That figure doesn't count as a value. Halfway along, and roughly relaxed by the potential in the smaller cell, one hop whose saddle wasn't reached lies at 1.02 eV. The search broke down there, so that is no result. Its band had its highest image at 40.62 eV when given up, which is no result either. Every barrier, place, length and energy here, but the perfect crystal's, comes from structures that the learned potential relaxed and DFT didn't. Fixed settings of the search for hops, unless a run says otherwise: BFGS relaxes the defect's forms to 0.015 eV/Å or for 150 steps, whichever comes first. Each hop is first relaxed halfway along, in up to 5 of the roomiest ways past the atoms in between. Only hops that may bear on a barrier, and a few more, get a band, by one of those ways. Another way gets one only if its middle lies below that band's top, so a lower way can be missed. A band starts with 5 to 9 images between its ends, and has springs of 1 eV/Å² and the improved tangent. FIRE moves it to 0.3 eV/Å or for 25 steps, and then, with its top image climbing and looser limits for the others, to 0.04 eV/Å or for 80 steps. A band that passes a resting place is split there. A top image that hasn't settled is then moved on its own, by BFGS. A hop is given up if its ends relax to other places, if over 0.12 eV/Å is left on its top image, or if an atom jumps over 2.2 Å between images. In a larger cell BFGS relaxes each form and saddle to 0.01 eV/Å or for 110 steps, with a saddle kept from moving along its unstable mode, or along its band if none is found. It counts as lost there if its fastest atom's distance to one of its 4 nearest neighbours changes by over 0.3 Å. Any band still running 120 minutes into the search is stopped, and so is any relaxation at 180 minutes. Fixed settings of the denser bands in PET-MAD: up to 12 hops that still have no saddle, and may decide the easiest path or the barrier that was asked for, get such bands from two starts, and keep the lower. Those have 7 to 35 images between their ends, whatever number the run has set, and springs of 5 eV/Å². FIRE moves them whole for up to 250 steps, and only then do their top images climb, by BFGS. They are given up 220 minutes into the search, and in this potential the search's other two limits on time are 180 minutes longer than usual. Within one search, any second potential only recalculates the energies, with no atom moved, and its figures aren't given here."]}, "run_times": {"this_calculation": ["The learned potential PET-MAD, relaxations and nudged elastic bands for an interstitial's hops, then single points of the smaller cell in PET-OMat (91 atoms, at least 10 paths, minima and saddles relaxed again with 271 atoms): 4.6 h on 16 vCPUs (AMD EPYC).", "The learned potential PET-OMat, relaxations and nudged elastic bands for an interstitial's hops, then single points of the smaller cell in PET-MAD (91 atoms, at least 13 paths, minima and saddles relaxed again with 271 atoms): 3.9 h on 16 vCPUs (AMD EPYC).", "Together these used 135 vCPU-hours."]}}